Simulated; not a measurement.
{"formula": "InGa3O6", "space_group": "Cm", "property": "point defect", "of": {"defect": "Fe on Ga's site", "site": ["Ga", "2a", 0.4943, 0, 0.5226]}, "method": {"name": "r²SCAN supercell at one k-point, searched from several starting structures in PBEsol, corrected for its size, and set against HSE06's band edges", "program": "VASP 6.6.1, with our DFT code for the band edges and the permittivity, and pydefect 0.10.1 for the correction", "known_error": "Twenty-nine levels of Ti to Cu, nearly all in tetrahedral semiconductors, were 0.2 eV from measured ones on average, but both in gaps of over 3.5 eV were 0.8 too high; formation energies were 0.5 eV off for Schottky and Frenkel pairs, nearly all in halides, and a like calculation of neutral oxygen vacancies was 0.8 eV off."}, "notes": ["Only the nearest neighbours are listed, so longer bonds may be left out.", "The remaining notes are on the crystal's structure and ground state.", "The gap of an oxide of Zn, Cd, In or tetravalent Sn in r²SCAN is often half the real one."], "caution": "Some of these results are doubtful; see the notes after them.", "values": {"stable_charges": null, "transition_levels": null, "formation_energy_with_fermi_level_at_valence_band_top_eV": null, "formation_energy_with_fermi_level_in_mid_gap_eV": null}, "structure": {"cell": {"a": 11.506, "b": 3.174, "c": 6.763, "beta": 109.02}, "sites": [["In", "2a", 0, 0, 0], ["Ga", "2a", 0.2506, 0, 0.656], ["Ga", "2a", 0.4943, 0, 0.5226], ["Ga", "2a", 0.7876, 0, 0.2452], ["O", "2a", 0.3602, 0, 0.9164], ["O", "2a", 0.3065, 0, 0.4133], ["O", "2a", 0.6669, 0, 0.5822], ["O", "2a", 0.6329, 0, 0.074], ["O", "2a", 0.9572, 0, 0.291], ["O", "2a", 0.9924, 0, 0.6826]], "relaxed_in": "r²SCAN", "starting_structure": "a calculated one from the Alexandria database"}, "ground_state": {"method": "r²SCAN", "program": "our DFT code", "energy_above_hull_meV_per_atom": 96, "magnetic_order": "none"}, "notes_on_the_results": {"notes": ["The perfect crystal gains by a distortion that a defect or a carrier set off in another calculation, so it is probably unstable at 0 K, and these numbers are for the undistorted form.", "Charges from +3 to −3 were calculated, in a supercell of 90 atoms whose images lie 9.5 Å apart. There, at one mean-value k-point, away from Γ, VASP relaxed 39 defect structures with PBEsol, and then, with r²SCAN, the best at each charge that the defect held. A relaxation stops, often at its first step in the second functional, once it is predicted to gain under 4 meV more in the first or 8 meV in the second, and that gain is counted. One that runs out of steps may have up to 50 meV left. The size correction (after Kumagai and Oba) uses a static permittivity of 10.1 to 19.0 by axis. Of three sites it is on the one that is lowest at a charge of −1, by 0.45 and 0.61 eV in PBEsol. Its other charges were started only there, and on another site its levels may differ.", "The band edges are HSE06's, by our DFT code, 3.3 eV apart. Aligned by the mean electrostatic potential, HSE06's valence-band top lies 0.72 eV below r²SCAN's, and its conduction-band bottom 0.29 eV above r²SCAN's, whose gap is 2.33 eV with the supercell's settings. Unless it is said below, a deep level stays put while those edges move, so its depth changes by that edge's shift.", "The defect's levels aren't settled, since at a charge of +3 a run didn't finish or didn't settle.", "The study goes on without counting those runs of the defect, so none of the numbers below is settled. That leaves no calculated state at a charge of +3, though one there may be stable. It may lie far lower, so any formation energy below may be far too high, and any charge beyond those that were calculated is a guess. As the Fermi level rises through the gap, the defect's charge goes from +2 to +1, then 0. (+2/+1) lies 0.99 eV above the valence-band top and 2.35 eV below the conduction-band bottom. (+1/0) lies 1.23 eV above the valence-band top and 2.11 eV below the conduction-band bottom.", "At a charge of 0, with five unpaired electrons and 85% of the atoms' spin on one Fe, it has 6 O at 1.91 to 2.28 Å, where Ga had 6 O at 1.89 to 2.17 Å. At a charge of +1, with four unpaired electrons and 86% of the atoms' spin on one Fe, it has 6 O at 1.81 to 2.12 Å, where Ga had 6 O at 1.89 to 2.17 Å. At a charge of +2, with three unpaired electrons and 78% of the atoms' spin on one Fe, it has 6 O at 1.77 to 2.03 Å, where Ga had 6 O at 1.89 to 2.17 Å.", "Formation energy, not settled: 0.19 eV with the Fermi level in mid-gap (−2.03 eV at the valence-band top and 0.19 eV at the conduction-band bottom), under the conditions of growth that favour the defect most, with chemical potentials, counted from the elements at 0 K, of −0.65 eV for Fe and −1.65 eV for Ga, in equilibrium with solid Ga₂O₃ from the Materials Project and solid Fe₂O₃ from the Materials Project. Where the energy is below zero, the defect would form until it had moved the Fermi level. These energies put the crystal 96 meV per atom above its competing phases of other formulas, so it is taken as level with them, which narrows the chemical potentials' range or fixes them.", "At a charge of +1 the defect can capture an electron from the conduction-band bottom, which frees 2.11 eV. Its luminescence isn't settled, since its levels aren't, so these numbers are only for information. The atoms then move, by 2.9 amu^½ Å in mass-weighted distance, and give 1.09 eV to phonons, so the emission peaks at 1.03 eV. Of that relaxation, 0.34 eV is the correction for the cell's size, mostly for the ions' polarisation beyond it. The motion and its forces are only those within the cell. By the forces that set off that motion, the phonons' mean energy is 67 meV, and so the Huang–Rhys factor is 16. That makes the band 0.64 eV wide at half its height in the cold, and 0.69 eV at 300 K. The two states' parabolas cross 0.24 eV up, which is the classical barrier to capture without light. Any error in HSE06's gap passes into these energies.", "Where Fe has a partly filled d or f shell, its levels are less sure, since r²SCAN misplaces such a shell. The spin isn't settled, since with two unpaired electrons the charge of +1 lies only about 0.08 eV higher than with four.", "The remaining notes are on the crystal's structure and ground state.", "The crystal's relaxation moved far from the starting structure."]}, "run_times": {"this_property": ["Our DFT code, r²SCAN single point (10 atoms, 96 k-points): 8 s on 4 vCPUs (AMD EPYC).", "Our DFT code, HSE06 single point with band energies (10 atoms, 96 k-points, bands at 3 k-points): 15 min on 16 vCPUs (AMD EPYC).", "Our DFT code, r²SCAN single point with band energies (10 atoms, 225 k-points, bands at 4 k-points): 11 s on 4 vCPUs (AMD EPYC).", "Our DFT code, r²SCAN DFPT Γ-point phonons, permittivity and Born charges with their ground state (10 atoms, 135 k-points, further k-points of its own for the field's response): 41 s on 16 vCPUs (AMD EPYC).", "pydefect, finite-size charge corrections, 42 runs: 2 to 4 s each on 4 vCPUs, summing to 1.9 min.", "Its runs, timed or not, include those on the perfect crystal, and any on an element, but not those behind its hull of competing phases."]}}